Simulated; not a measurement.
{"formula": "BaFe(AsO4)2", "space_group": "C2", "property": "electric field gradients and quadrupole couplings", "method": {"name": "r²SCAN+U (U = 2.5 eV on Fe)", "program": "dft", "known_error": "In our tests on 74 crystals, none a known magnet or with a U, 83 quadrupole couplings lay typically 10% from the measured ones, but small ones can be far off, and in four salts with nearly degenerate d orbitals Fe's Mössbauer splittings were mostly 1.6 to 3 times too large."}, "notes": ["The gradients are for atoms at rest. Vzz is the tensor's principal value of largest size. A coupling is the size of eQVzz/h, for the isotope's tabulated quadrupole moment Q (Stone, IAEA, INDC(NDS)-0833, 2021). A site's number counts its element's sites in the structure's order.", "The gradients are those of the magnetic state, whose order, uneven filling of the orbitals or slight distortion can give a site a gradient or an asymmetry that the structure's symmetry forbids. Where it makes a site's atoms differ, the largest is given. An NQR line leaves out the hyperfine field of that order, which would split it.", "The remaining notes are on the crystal's structure and ground state.", "In our tests on oxides, the gap in r²SCAN with a U missed measured ones by 0.5 eV on average, and was about as often too wide as too narrow.", "r²SCAN+U can choose the wrong magnetic order, or give one to a crystal that really has none."], "caution": "Some of these results are doubtful; see the notes after them.", "values": {"sites": {"Ba": {"Vzz_1e21_V_per_m2": 11.0, "asymmetry": 0.71, "isotope": "137Ba", "quadrupole_coupling_size_MHz": 62.8, "highest_NQR_line_MHz": 34.0}, "Fe": {"Vzz_1e21_V_per_m2": -5.32, "asymmetry": 0.84}, "As": {"Vzz_1e21_V_per_m2": 6.79, "asymmetry": 0.41, "Vzz_axis": "towards a neighbouring O", "isotope": "75As", "quadrupole_coupling_size_MHz": 51.1, "highest_NQR_line_MHz": 26.3}, "O1": {"Vzz_1e21_V_per_m2": -11.1, "asymmetry": 0.67, "isotope": "17O", "quadrupole_coupling_size_MHz": 6.9, "highest_NQR_line_MHz": 1.93}, "O2": {"Vzz_1e21_V_per_m2": 13.0, "asymmetry": 0.44, "isotope": "17O", "quadrupole_coupling_size_MHz": 8.02, "highest_NQR_line_MHz": 2.32}, "O3": {"Vzz_1e21_V_per_m2": 12.1, "asymmetry": 0.25, "isotope": "17O", "quadrupole_coupling_size_MHz": 7.49, "highest_NQR_line_MHz": 2.22}, "O4": {"Vzz_1e21_V_per_m2": 13.0, "asymmetry": 0.58, "isotope": "17O", "quadrupole_coupling_size_MHz": 8.02, "highest_NQR_line_MHz": 2.28}}}, "structure": {"cell": {"a": 8.504, "b": 5.015, "c": 8.554, "beta": 112.13}, "sites": [["Ba", "2a", 0, 0, 0], ["Fe", "2b", 0, 0.5409, 0.5], ["As", "4c", 0.2486, 0.512, 0.2814], ["O", "4c", 0.0635, 0.1911, 0.6358], ["O", "4c", 0.0888, 0.6532, 0.3218], ["O", "4c", 0.2019, 0.5392, 0.074], ["O", "4c", 0.2197, 0.6901, 0.6601]], "relaxed_in": "r²SCAN+U (U = 2.5 eV on Fe)", "starting_structure": "a calculated one from the Alexandria database"}, "ground_state": {"method": "r²SCAN+U", "program": "dft", "energy_above_hull_meV_per_atom": 141, "magnetic_order": "ferromagnetic", "kind_of_order_is_decided_in_this_method": false}, "notes_on_the_results": {"notes": ["By Löwdin's projections, As's p orbital along the axis of Vzz holds 0.67 electrons, and the two across it 0.67 each on average. These counts move charge from anions to cations, so they compare only between sites with like neighbours, and to about 0.03 electron. In our tests an imbalance of under 0.2 electron followed the gradient poorly.", "Where the asymmetry is near 1, Vzz's sign and axis say little.", "The remaining notes are on the crystal's structure and ground state.", "The crystal's relaxation began in space group R32 with 12 atoms in the primitive cell, and didn't keep that symmetry.", "The magnetic order is undecided, since the lowest states are too close to rank with confidence."]}, "run_times": {"this_property": ["r²SCAN+U single point with electric field gradients (12 atoms, 256 k-points, spin-polarised): 30 s on 16 vCPUs (AMD EPYC).", "r²SCAN+U single point (12 atoms, 256 k-points, spin-polarised): 46 s on 16 vCPUs (AMD EPYC).", "Together these used 20 vCPU-minutes."]}}